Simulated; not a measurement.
{"series": "Si atoms through sheets with two chalcogen vacancies, one in each face and as close as they can be", "what_changes": "the sheet", "about": "These values are gathered from the members' own records, and the series may have further members that aren't given here. A pair of members is compared in the methods that have both. The methods disagree on it if two put it in opposite orders, each by more than any stated margin, and it's otherwise too close to tell if one is within that margin. Signs are counted likewise. A percentage is null where the mean size is within the margin. Agreement between methods doesn't show that they're right.", "quantities": [{"quantity": "the barrier for one neutral atom to pass through, from where it lands on the upper face (0 where it falls into the opening; a low one can hide a deep trap, as it leaves out the energy to get away), in eV", "methods_and_checks": ["Plane-wave PAW DFT in VASP 6.6.1, on a neutral, free-standing sheet. r²SCAN+rVV10 (in TaS₂ and NbS₂, rev-vdW-DF2) relaxed the minima and paths, which the learned potential PET-MAD-S 1.6 proposed, and the other functionals are single points at its structures. Energies are static, with no zero-point terms. This kind missed its only measured barrier: r²SCAN+rVV10 gives 4.2 eV for H through flat graphene, four times the 1.0 eV that one lab infers for it (Sun et al., arXiv:1912.09220), perhaps of another process. H's binding to graphene is within 3% of a value inferred from its lifetime on graphite, and Si's bond in graphene's vacancy within 4% of its imaged length. Six of seven observed sites or moments are right. The exception is H on h-BN, which is seen on B in a thin film, and here rests unbonded. Nothing is checked for the chalcogenides, or for a barrier at a defect. The search can miss a lower path or minimum. Two random cases that were searched again, harder and from another seed, gave the same within 1 meV, which is too few to say how often. The cell's size is still untested for atoms. The other functionals are at the main one's lattice constant, so part of their spread is strain. In graphene and h-BN, RPBE gains about 0.8 eV for each Å by which the sheet's bonds lengthen in all, which can be most of a low barrier, and rev-vdW-DF2 a third of that. "], "members": [{"member": "monolayer 1H-MoS₂", "note": "In r²SCAN+rVV10 the top lies 1.7 eV under the free atom, so the barrier and any rate are only those of moving between two bound sites, and not of getting free. In r²SCAN+rVV10 the cell's moment is 0 μB at the upper landing and 4 at the top, so the barrier assumes that the spin changes freely on the way. From above the atom first stopped at a height of 2.1 Å, but a way with no hump of over 0.1 eV leads on from there to a minimum that is 0.72 eV lower, in r²SCAN+rVV10 on the quicker settings, if the spin changes freely. So that minimum is taken as the landing.", "r²SCAN+rVV10": 2.48, "HSE06+D3(BJ)": 2.39, "rev-vdW-DF2": 2.75, "RPBE+D3(0)": 2.65}, {"member": "monolayer 1H-WSe₂", "note": "In r²SCAN+rVV10 the top lies 2.4 eV under the free atom, so the barrier and any rate are only those of moving between two bound sites, and not of getting free. From above the atom first stopped at a height of 2.0 Å, but a way with no hump of over 0.1 eV leads on from there to a minimum that is 0.76 eV lower, in r²SCAN+rVV10 on the quicker settings. So that minimum is taken as the landing. In r²SCAN+rVV10 the opening holds the atom 3.0 eV more tightly than the perfect sheet's face does, so getting away costs more than passing.", "r²SCAN+rVV10": 1.77, "HSE06+D3(BJ)": 1.78, "rev-vdW-DF2": 1.75, "RPBE+D3(0)": 1.71}, {"member": "monolayer 1H-WS₂", "r²SCAN+rVV10": 2.94, "HSE06+D3(BJ)": 2.93, "rev-vdW-DF2": 2.92, "RPBE+D3(0)": 2.92}], "agreement": {"margin": 0.1, "all methods": {"on_each_member's_sign": {"agree": 3, "disagree": 0}, "on_each_pair's_order": {"agree": 3, "disagree": 0}}, "HSE06+D3(BJ) against r²SCAN+rVV10": {"on_each_member's_sign": {"agree": 3, "disagree": 0}, "on_each_pair's_order": {"agree": 3, "disagree": 0}, "mean_difference": -0.03, "mean_absolute_difference_as_percent_of_the_mean_size": 1.5, "mean_absolute_difference_in_changes_between_members_as_percent_of_their_mean_size": 8.5}, "rev-vdW-DF2 against r²SCAN+rVV10": {"on_each_member's_sign": {"agree": 3, "disagree": 0}, "on_each_pair's_order": {"agree": 3, "disagree": 0}, "mean_difference": 0.0767, "mean_absolute_difference_as_percent_of_the_mean_size": 4.3, "mean_absolute_difference_in_changes_between_members_as_percent_of_their_mean_size": 24.8}, "RPBE+D3(0) against r²SCAN+rVV10": {"on_each_member's_sign": {"agree": 3, "disagree": 0}, "on_each_pair's_order": {"agree": 3, "disagree": 0}, "mean_difference": 0.03, "mean_absolute_difference_as_percent_of_the_mean_size": 3.5, "mean_absolute_difference_in_changes_between_members_as_percent_of_their_mean_size": 19.7}}}, {"quantity": "the atom's binding energy in the deepest minimum that was found at the opening with the sheet's atoms in their places, from the free atom (positive where it binds), in eV", "methods_and_checks": ["Plane-wave PAW DFT in VASP 6.6.1, on a neutral, free-standing sheet. r²SCAN+rVV10 (in TaS₂ and NbS₂, rev-vdW-DF2) relaxed the minima and paths, which the learned potential PET-MAD-S 1.6 proposed, and the other functionals are single points at its structures. Energies are static, with no zero-point terms. This kind missed its only measured barrier: r²SCAN+rVV10 gives 4.2 eV for H through flat graphene, four times the 1.0 eV that one lab infers for it (Sun et al., arXiv:1912.09220), perhaps of another process. H's binding to graphene is within 3% of a value inferred from its lifetime on graphite, and Si's bond in graphene's vacancy within 4% of its imaged length. Six of seven observed sites or moments are right. The exception is H on h-BN, which is seen on B in a thin film, and here rests unbonded. Nothing is checked for the chalcogenides, or for a barrier at a defect. The search can miss a lower path or minimum. Two random cases that were searched again, harder and from another seed, gave the same within 1 meV, which is too few to say how often. The cell's size is still untested for atoms. The other functionals are at the main one's lattice constant, so part of their spread is strain. In graphene and h-BN, RPBE gains about 0.8 eV for each Å by which the sheet's bonds lengthen in all, which can be most of a low barrier, and rev-vdW-DF2 a third of that. "], "members": [{"member": "monolayer 1H-MoS₂", "r²SCAN+rVV10": 4.2, "HSE06+D3(BJ)": 4.93, "rev-vdW-DF2": 4.14, "RPBE+D3(0)": 3.9}, {"member": "monolayer 1H-WSe₂", "r²SCAN+rVV10": 4.21, "HSE06+D3(BJ)": 4.84, "rev-vdW-DF2": 4.04, "RPBE+D3(0)": 3.81}, {"member": "monolayer 1H-WS₂", "r²SCAN+rVV10": 3.82, "HSE06+D3(BJ)": 4.46, "rev-vdW-DF2": 3.72, "RPBE+D3(0)": 3.52}], "agreement": {"margin": 0.1, "all methods": {"on_each_member's_sign": {"agree": 3, "disagree": 0}, "on_each_pair's_order": {"agree": 2, "disagree": 0, "too_close_to_tell": 1}}, "HSE06+D3(BJ) against r²SCAN+rVV10": {"on_each_member's_sign": {"agree": 3, "disagree": 0}, "on_each_pair's_order": {"agree": 2, "disagree": 0, "too_close_to_tell": 1}, "mean_difference": 0.667, "mean_absolute_difference_as_percent_of_the_mean_size": 16.4, "mean_absolute_difference_in_changes_between_members_as_percent_of_their_mean_size": 25.6}, "rev-vdW-DF2 against r²SCAN+rVV10": {"on_each_member's_sign": {"agree": 3, "disagree": 0}, "on_each_pair's_order": {"agree": 2, "disagree": 0, "too_close_to_tell": 1}, "mean_difference": -0.11, "mean_absolute_difference_as_percent_of_the_mean_size": 2.7, "mean_absolute_difference_in_changes_between_members_as_percent_of_their_mean_size": 28.2}, "RPBE+D3(0) against r²SCAN+rVV10": {"on_each_member's_sign": {"agree": 3, "disagree": 0}, "on_each_pair's_order": {"agree": 2, "disagree": 0, "too_close_to_tell": 1}, "mean_difference": -0.333, "mean_absolute_difference_as_percent_of_the_mean_size": 8.2, "mean_absolute_difference_in_changes_between_members_as_percent_of_their_mean_size": 25.6}}}]}